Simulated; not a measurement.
{"formula": "Na2Cr2SiS6", "space_group": "C2/m", "property": "magnetic ground state among collinear orders", "method": {"name": "r²SCAN", "program": "dft", "known_error": "On insulators without a U in our tests, it told rightly whether a magnet has a net moment or is an antiferromagnet in 124 of 135, missed measured ordered moments by 0.4 μB on average, and gave an order to 9 of 22 that really have none. Its competing phases and elements may have used any of our builds. Put on one zero, their energies agreed within 0.13 meV per atom in nine of ten, but about one magnetic run in fifty ended in another state."}, "notes": ["The moments are spins alone, and a site's is that within a sphere whose radius is about 0.4 of its atom's shortest bond.", "A label such as S2 counts that element's sites, in the structure's order."], "caution": "Some of these results are doubtful; see the notes after them.", "structure": {"cell": {"a": 6.035, "b": 10.353, "c": 6.952, "beta": 106.87}, "sites": [["Na", "4g", 0, 0.1708, 0], ["Cr", "4h", 0, 0.3343, 0.5], ["Si", "2c", 0, 0, 0.5], ["S", "4i", 0.2504, 0, 0.305], ["S", "8j", 0.2263, 0.1614, 0.6932]], "relaxed_in": "r²SCAN", "starting_structure": "a calculated one from the Alexandria database"}, "values": {"magnetic_order": "antiferromagnetic", "kind_of_order_is_decided_in_this_method": true, "net_moment_μB_per_formula_unit": 0.0, "site_moments_μB": {"Cr": [2.73, -2.73], "S2": [0.05, -0.05]}, "list_of_orders": [{"order": "the ground state's order (spins opposed in none of the Cr–Cr pairs at 3.46 Å, all at 3.49 Å, 1/3 at 6.92 Å and half at 6.95 Å)", "energy_meV_per_magnetic_atom": -12.7}, {"order": "spins opposed in none of the Cr–Cr pairs at 3.46 Å, all at 3.49 Å, all at 6.92 Å and all at 6.95 Å", "energy_meV_per_magnetic_atom": -12.3}, {"order": "spins opposed in half of the Cr–Cr pairs at 3.46 Å, none at 3.49 Å, 2/3 at 6.92 Å and half at 6.95 Å", "energy_meV_per_magnetic_atom": -10.8}, {"order": "spins opposed in half of the Cr–Cr pairs at 3.46 Å, none at 3.49 Å, 2/3 at 6.92 Å and all at 6.95 Å", "energy_meV_per_magnetic_atom": -10.7}, {"order": "spins opposed in all of the Cr–Cr pairs at 3.46 Å, none at 3.49 Å, none at 6.92 Å and half at 6.95 Å", "energy_meV_per_magnetic_atom": -1.9}, {"order": "parallel spins", "energy_meV_per_magnetic_atom": 0}]}, "ground_state": {"method": "r²SCAN", "program": "dft", "energy_above_hull_meV_per_atom": 17}, "notes_on_the_results": {"notes": ["By their coarse meshes of k-points, the list's energies can be several meV off.", "Spins are opposed in all of the Cr–Cr pairs at 3.43 Å and in none at 3.49 Å. The spins form (010) layers 1.8 to 3.4 Å apart, two up and two down.", "This is the lowest state found from 13 collinear starts. The list's distances and energies, per Cr, are from rougher runs with fewer k-points, on the structure relaxed from parallel spins. With the two compared states relaxed and with the full k-points, this state lies 16.3 meV per Cr below parallel spins. The list leaves out further states, from −4.5 up.", "Without a U, the gap in r²SCAN of a compound with moments on an open d shell can be several times too narrow."]}}